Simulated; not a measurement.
{"formula": "C4H8MnN2O6", "space_group": "C2/c", "property": "lattice thermal conductivity", "of": {"temperature_K": 600}, "method": {"name": "the phonons' Boltzmann equation with three-phonon, four-phonon and isotope scattering but none by spins, and wave-like tunnelling between branches, on forces from r²SCAN+U+rVV10", "program": "The DFT code, phono3py 4.13 and FourPhonon 1.3, with our own scripts for the force constants", "known_error": "In our tests near 300 K, some in PBEsol, crystals that were too anharmonic for this method or had imaginary modes came out at 0.3 to 4 times the measured value."}, "notes": ["The forces are those of the antiferromagnetic state that was calculated, at 0 K. Heat that the spins carry is left out, and so is their scattering of phonons. That scattering would lower the lattice's part, above all where the spins are disordered. In our test at 300 K, MnF₂, MnO and MnTe, and NiO and Fe₂O₃ with a U, came out at 0.7 to 1.4 times their measured conductivities, but Cr₂O₃ at 3.4 times.", "An element's sites are numbered in the order in which the structure lists them.", "Wavevectors q are in the reciprocal axes of the conventional cell.", "The remaining notes are on the crystal's structure and ground state.", "In our tests on oxides of divalent Mn or Ni, the gap in r²SCAN with a U was mostly too narrow, by up to 1.8 eV.", "r²SCAN+U+rVV10 can choose the wrong magnetic order, or give one to a crystal that really has none."], "caution": "Some of these results are doubtful; see the notes after them.", "values": {"conductivity_W_per_m_K": null}, "structure": {"cell": {"a": 12.72, "b": 8.755, "c": 8.089, "beta": 115}, "sites": [["N", "8f", 0.0704, 0.2085, 0.3978], ["H", "4e", 0, 0.4031, 0.25], ["H", "4e", 0, 0.6897, 0.25], ["H", "8f", 0.076, 0.0917, 0.3972], ["H", "8f", 0.1215, 0.2693, 0.512], ["H", "8f", 0.2476, 0.0671, 0.6738], ["Mn", "4c", 0.25, 0.25, 0], ["C", "4e", 0, 0.279, 0.25], ["C", "4e", 0, 0.8156, 0.25], ["C", "8f", 0.2092, 0.4928, 0.7062], ["O", "8f", 0.09, 0.1176, 0.86], ["O", "8f", 0.1639, 0.4461, 0.0517], ["O", "8f", 0.2078, 0.3513, 0.7343]], "relaxed_in": "r²SCAN+U+rVV10 (U = 1.7 eV on Mn)", "starting_structure": "a measured one from the Crystallography Open Database"}, "ground_state": {"method": "r²SCAN+U+rVV10", "program": "dft", "energy_above_hull_meV_per_atom": 125, "magnetic_order": "antiferromagnetic"}, "notes_on_the_results": {"notes": ["The conductivity isn't settled, since at 600 K the calculated widths of its phonons are on average 79.2% of their frequencies, counting none as over 100%, and we trust this perturbation theory only up to 8%. Without four-phonon scattering, whose calculated rates are unsure once they are so high, the mean width would be 11.8%. The fitted force constants give no imaginary phonon.", "The solution itself came to 3.67 W/(m K), as a mean over directions. That and the figures below may be far off, and count as no values. In our tests, crystals that were too anharmonic mostly came out at 0.4 to 0.9 times their measured conductivities, but CuI at 4 times. The force constants were fitted to the forces in 70 randomly displaced supercells, with Born charges found by perturbation theory with PBEsol+U, on the crystal as relaxed in that, with a U of 3.9 eV on Mn.", "By direction, the solution came to 0.80 W/(m K) along a, 5.61 along b and 2.86 along c, and its principal values are 0.34, 5.08 and 5.61. The lowest lies 18° from a.", "The heat capacity is 2.81 MJ/(m³ K). In displacements as large as classical thermal motion's, the cubic forces are 21% of the harmonic ones. The strongest bonds set that figure, which says little of a loosely held atom. Over all the modes, most of which carry little heat, the phonons' widths are on average 79.2% of their frequencies, and would be 11.8% without four-phonon scattering. Four-phonon collisions make 94% of the scattering of those that carry the heat.", "Half of the heat is carried by phonons below 43 cm⁻¹, and nine tenths below 801, in a spectrum that reaches 3383 and whose widest gap runs from 1762 to 2981. Half is carried by free paths of over 0.05 nm, in modes that hold 0.68% of the heat capacity. Half is carried by phonons that are faster than 2.1 km/s, and half by those that live longer than 0.03 ps. These medians follow whichever modes still carry the heat, so more scattering can raise them. Those figures are of the mean over directions. In the worst one, half of the heat is carried by modes that hold 0.51% of the heat capacity, and the carriers' velocities have a median component that way of 1.2 km/s, and their lifetimes a median of 0.03 ps. In the best, those are 0.54%, 1.4 km/s and 0.01 ps.", "By frequency, in steps of 200 cm⁻¹ from zero, the shares of the heat are 71, 14, 0, 4, 2, 0, 1, 1 and 6%. By branch, counted from the lowest at each wavevector, the first 6 carry 30, 20, 9, 1, 1 and 1%, and the other 120 together 38%.", "These are the 8 modes with the largest shares of the heat on this mesh of 90 wavevectors, each with its number of equivalent wavevectors, its frequency, speed and lifetime, and their joint share: branch 1 at q = (1/3, 0, 0), ×2, 16 cm⁻¹, 2.5 km/s, 0.19 ps, 7.8%; branch 1 at q = (0, 0, 1/5), ×2, 20 cm⁻¹, 2.3 km/s, 0.21 ps, 7.1%; branch 2 at q = (0, 1/3, 1/5), ×4, 40 cm⁻¹, 2.9 km/s, 0.04 ps, 5.4%; branch 2 at q = (1/3, 0, −1/5), ×2, 21 cm⁻¹, 3.0 km/s, 0.09 ps, 5.3%; branch 1 at q = (1/3, 0, −1/5), ×2, 20 cm⁻¹, 2.1 km/s, 0.15 ps, 4.9%; branch 3 at q = (1/3, 0, 0), ×2, 44 cm⁻¹, 3.5 km/s, 0.05 ps, 3.7%; branch 1 at q = (1/3, 1/3, 0), ×4, 36 cm⁻¹, 2.3 km/s, 0.04 ps, 3.2%; branch 1 at q = (1/3, 1/3, −1/5), ×4, 29 cm⁻¹, 2.4 km/s, 0.03 ps, 2.9%. The modes nearest Γ also stand for the longer waves that the mesh misses, so their shares, and those of the lowest frequencies, depend on the mesh. The four-phonon rates are sampled at random, so the lifetime and share of a mode that is scattered mostly that way can be far off.", "It would be 6% higher without four-phonon scattering, the same with one isotope of each element, and the same by relaxation times. Tunnelling between modes gives 100% of it, or 3.7 W/(m K), which is left out of the shares of the heat above. In grains of 100 nm, whose walls scatter every phonon, it is 3.67 W/(m K), or 100% as much. That includes 3.7 W/(m K) of tunnelling, which was calculated again with the walls' scattering added to the modes' widths. Of the heat in those grains, tunnelling aside, half is carried below 43 cm⁻¹ and nine tenths below 801, and the lowest three branches carry 59%. With tunnelling, the conductivity within such a grain is 0.80 W/(m K) along a, 5.61 along b and 2.86 along c. Tunnelling isn't calculated again for the mean values without four-phonon scattering and with one isotope of each element, but is held at 3.7 W/(m K).", "By the fitted force constants, the lowest optical mode at Γ is 48 cm⁻¹, with 56% of its kinetic energy on O (28% on O3 and 22% on O1), 27% on C (13% on C2) and 12% on N; and the lowest mode of the waves that double the cell, at the zone-boundary point q = (1, 0, 0), is 31 cm⁻¹, with 40% of its kinetic energy on O (15% on O1 and 14% on O3), 36% on Mn and 13% on C. Under 40 cm⁻¹ the fit can be off by tens of cm⁻¹, and can hide a weak instability. A mode can be low because its atoms are heavy, so these shares needn't show which atom is held most loosely.", "At 600 K its phonons are strongly damped. Heat then also shifts their frequencies, which is left out, and can change the value by a third or more. The widths and the four-phonon share may be too high, and the conductivity too low, since the crystal has stiff bonds, with phonons up to 3383 cm⁻¹, and where such bonds swing, as in a molecular ion, this method can overstate four-phonon scattering. Hydrogen's zero-point motion is large, and its effect on the force constants is left out. In our test, r²SCAN gave LiH 1.5 times its measured conductivity, and NaH 3 times a pressed pellet's.", "A separate calculation of its harmonic spectrum, by frozen waves, found no imaginary mode at its own wavevectors.", "The remaining notes are on the crystal's structure and ground state.", "Its volume ends 6% smaller than in the measured structure from which it began.", "In rougher runs, whose k-points may differ, another magnetic order lies only 2.1 meV per Mn above the one that is given, and has a gap in r²SCAN+U+rVV10 that is about 0.3 eV narrower."]}, "run_times": {"this_property": ["Drawing of randomly displaced supercells: 6 s on 4 vCPUs (AMD EPYC).", "r²SCAN+U+rVV10 single point, 74 runs (spin-polarised): from 10 s (126 atoms, 2 k-points) to 61 s (210 atoms, 2 k-points) on 16 vCPUs (AMD EPYC), summing to 30 min.", "PBEsol+U single point (42 atoms, 24 k-points, spin-polarised): 9 s on 16 vCPUs (AMD EPYC).", "PBEsol+U relaxation, 3 runs (42 atoms, spin-polarised): from 15 s (24 k-points, 2 steps) to 29 s (96 k-points, 2 steps) on 16 vCPUs (AMD EPYC), summing to 70 s.", "PBEsol+U single point with band energies, 2 runs (42 atoms, 96 k-points, spin-polarised): 47 s (bands at 82 k-points) and 50 s (bands at 120 k-points) on 16 vCPUs (AMD EPYC).", "PBEsol+U DFPT permittivity and Born charges with their ground state (42 atoms, 24 k-points, further k-points of its own for the field's response, spin-polarised): 65 s on 16 vCPUs (AMD EPYC).", "phono3py and FourPhonon, phonon Boltzmann transport with three-phonon scattering and randomly sampled four-phonon processes, after a fit of force constants to given forces (42 atoms, 90 three-phonon q-points): 12 min on 16 vCPUs (AMD EPYC).", "Together these used 12 vCPU-hours."]}}